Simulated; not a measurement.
{"formula": "ScZrC", "space_group": "P2_1/c", "property": "orbital make-up of the electronic states", "method": {"name": "r²SCAN, with Löwdin's projections of the states", "program": "our DFT code", "known_error": "In our tests on 61 crystals, our DFT code and VASP agreed within 0.05 eV on a centre and 1 point on a share nine times in ten, but another choice of orbitals often changes a share by 10 to 60% of itself, and typically moves a centre by 0.1 eV, or by 0.3 for an early metal's d and 0.7 for a metal's p."}, "notes": ["Our DFT code projects the states on free atoms' orbitals, made orthogonal by Löwdin's method, and our own script averages over energy, so counts and shares are approximate.", "A shell's centre is the mean energy of the middle 80% of its filled states, over all its element's atoms, and its marks are the means around their 10% and 90% points. Its count includes its share of the bonds, so a formally empty shell has one too.", "Energies are from the Fermi level, and states are counted down to −17 eV. A shell may have gaps between its marks, so its centre is a mean and needn't be a level. Weight in a distant band can pull a mark far out, and the centre too.", "Densities of states are of both spins, and are converged to about 5%, except beside narrow peaks and in dips. Those at the Fermi level are averaged over about 0.1 eV, so beside a steep edge they take in its tail.", "The rest of the states lies in shells that aren't named, such as most elements' outer s, or in no orbital, as between the atoms. Most metals' empty p shells aren't projected on, so their neighbours' counts and shares take in part of that weight.", "The d shell of Sc is wide enough to take in part of the neighbours' states, so its weight in the filled states and at the Fermi level can be too high."], "structure": {"cell": {"a": 5.769, "b": 6.664, "c": 5.775, "beta": 109.44}, "sites": [["Sc", "4e", 0.2318, 0.1235, 0.4996], ["Zr", "4e", 0.2266, 0.6272, 0.4853], ["C", "4e", 0.0042, 0.6241, 0.7437]], "relaxed_in": "r²SCAN", "starting_structure": "a calculated one from the Alexandria database"}, "values": {"filled_shells": {"Sc 3d": {"electrons_per_atom": 1.7, "centre_eV": -1.76, "lower_mark_eV": null, "upper_mark_eV": -0.3}, "Zr 4d": {"electrons_per_atom": 2.9, "centre_eV": -2.1, "lower_mark_eV": null, "upper_mark_eV": -0.3}, "C 2p": {"electrons_per_atom": 3.4, "centre_eV": -2.83, "lower_mark_eV": -4.0, "upper_mark_eV": -1.7}}, "states_at_the_fermi_level_per_eV_per_atom": 0.68, "mean_states_per_eV_per_atom_in_ranges_from_the_fermi_level": {"−1.5 to 0 eV": 0.65, "−0.3 to 0 eV": 0.58, "0 to 0.3 eV": 0.54, "0 to 1.5 eV": 0.63}, "shares_at_the_fermi_level_percent": {"Zr 4d": 49, "Sc 3d": 38, "C 2p": 4, "the rest": 8}, "states_at_the_fermi_level_per_eV_per_atom_of_its_element": {"Sc 3d": 0.78, "Zr 4d": 1.01, "C 2p": 0.09}}, "ground_state": {"method": "r²SCAN", "program": "our DFT code", "energy_above_hull_meV_per_atom": 50, "magnetic_order": "none"}, "notes_on_the_results": {"notes": ["Part of Sc 3d lies far down, among the s bands, which pull its lower mark down to −6.1 eV, so that isn't given as a value.", "Part of Zr 4d lies far down, among the s bands, which pull its lower mark down to −6.5 eV, so that isn't given as a value.", "Within 1.5 eV of the Fermi level the density of states, per eV and atom and averaged over about 0.1 eV, is highest (1.02) at −0.45 eV. It stays above half of that from −1.23 to +0.18 eV. Within 1.5 eV of the Fermi level it is lowest (0.13) at the lower end of that range."]}, "run_times": {"this_property": ["Our DFT code, r²SCAN single point with density of states (12 atoms, 294 k-points, 1,440-point k-mesh for the density of states): 35 s on 16 vCPUs (AMD EPYC)."]}}